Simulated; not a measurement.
{"formula": "Bi11O16(PO4)", "space_group": "P1", "property": "orbital make-up of the electronic states", "method": {"name": "r²SCAN, with Löwdin's projections of the states", "program": "our DFT code", "known_error": "In our tests on 61 crystals, our DFT code and VASP agreed within 0.05 eV on a centre and 1 point on a share nine times in ten, but another choice of orbitals often changes a share by 10 to 60% of itself, and typically moves a centre by 0.1 eV, or by 0.3 for an early metal's d and 0.7 for a metal's p."}, "notes": ["Our DFT code projects the states on free atoms' orbitals, made orthogonal by Löwdin's method, and our own script averages over energy, so counts and shares are approximate.", "A shell's centre is the mean energy of the middle 80% of its filled states, over all its element's atoms, and its marks are the means around their 10% and 90% points. Its count includes its share of the bonds, so a formally empty shell has one too.", "What a shell has below the lowest energy that is counted, as in the 2s bands of N, O and F, is left out, so its count can be short.", "Energies are from the valence-band top, and states are counted down to −12 eV, or −17 for Bi 6s. A shell may have gaps between its marks, so its centre is a mean and needn't be a level. Weight in a distant band can pull a mark far out, and the centre too.", "The shares of the highest filled and the lowest empty state are means over any states that are degenerate with them. Those within 0.3 eV can differ, since a flatter band nearby can outweigh that state.", "The rest of the states lies in shells that aren't named, such as most elements' outer s, or in no orbital, as between the atoms.", "These states are calculated without spin–orbit coupling, which would split Bi 6p.", "The remaining notes are on the crystal's structure and ground state.", "The gap in r²SCAN is typically 20 to 30% too narrow, by our tests."], "caution": "The crystal's structure or ground state is in some doubt; see the notes after the results.", "structure": {"cell": {"a": 8.931, "b": 8.895, "c": 8.702, "alpha": 109.94, "beta": 109.32, "gamma": 107.7}, "sites": [["Bi", "1a", 0, 0, 0], ["Bi", "1a", -0.0294, 0.4517, 0.1477], ["Bi", "1a", 0.2989, 0.794, 0.0704], ["Bi", "1a", 0.3841, 0.1803, 0.5112], ["Bi", "1a", 0.4128, 0.4493, 0.2711], ["Bi", "1a", 0.4685, 0.1382, 0.8995], ["Bi", "1a", 0.632, 0.9368, 0.5653], ["Bi", "1a", 0.6336, 0.632, 0.9285], ["Bi", "1a", 0.7802, 0.1137, 0.2935], ["Bi", "1a", 0.8839, 0.5546, 0.6445], ["Bi", "1a", 0.935, 0.8006, 0.4237], ["P", "1a", 0.1592, 0.2989, 0.7527], ["O", "1a", 0.1708, 0.2305, 0.5638], ["O", "1a", 0.1401, 0.7916, 0.8263], ["O", "1a", 0.1989, 0.1814, 0.8401], ["O", "1a", 0.1367, 0.3125, 0.1983], ["O", "1a", 0.2302, 0.0268, 0.2115], ["O", "1a", 0.2985, 0.5001, 0.8931], ["O", "1a", 0.3574, 0.9814, 0.6026], ["O", "1a", 0.3976, 0.6869, 0.3682], ["O", "1a", 0.497, 0.4245, 0.5189], ["O", "1a", 0.5144, 0.9451, 0.053], ["O", "1a", 0.5538, 0.0882, 0.4372], ["O", "1a", 0.5559, 0.336, 0.8014], ["O", "1a", 0.7209, 0.8975, 0.3625], ["O", "1a", 0.7474, 0.5858, 0.1489], ["O", "1a", 0.78, 0.7114, 0.5453], ["O", "1a", 0.7567, 0.1936, 0.023], ["O", "1a", 0.8691, 0.6828, 0.8964], ["O", "1a", 0.8655, 0.9461, 0.1493], ["O", "1a", 0.9683, 0.2717, 0.6962], ["O", "1a", 0.9771, 0.5529, 0.4062]], "relaxed_in": "r²SCAN", "starting_structure": "a calculated one from the Materials Project"}, "values": {"filled_shells": {"Bi 6s": {"electrons_per_atom": 1.6, "centre_eV": -8.16, "lower_mark_eV": -10.1, "upper_mark_eV": -1.2}, "Bi 6p": {"electrons_per_atom": 1.4, "centre_eV": -3.28, "lower_mark_eV": -5.3, "upper_mark_eV": -1.1}, "P 3p": {"electrons_per_atom": 1.1, "centre_eV": -5.06, "lower_mark_eV": -6.0, "upper_mark_eV": -2.7}, "O 2p": {"electrons_per_atom": 5.0, "centre_eV": -2.4, "lower_mark_eV": -5.8, "upper_mark_eV": -0.6}}, "shares_within_0.3_eV_of_the_valence_band_top_percent": {"O 2p": 79, "Bi 6s": 12, "Bi 6p": 7, "the rest": 2}, "shares_within_0.3_eV_of_the_conduction_band_bottom_percent": {"O 2p": 56, "Bi 6s": 26, "Bi 6p": 12, "the rest": 6}, "shares_of_the_highest_filled_state_percent": {"O 2p": 79, "Bi 6s": 12, "Bi 6p": 7, "the rest": 2}, "shares_of_the_lowest_empty_state_percent": {"O 2p": 54, "Bi 6s": 25, "Bi 6p": 14, "the rest": 7}}, "ground_state": {"method": "r²SCAN", "program": "our DFT code", "energy_above_hull_meV_per_atom": 65, "magnetic_order": "none", "kind_of_order_is_decided_in_this_method": false}, "notes_on_the_results": {"notes": ["The remaining notes are on the crystal's structure and ground state.", "The crystal's relaxation moved far from the starting structure.", "A rougher run with a net moment of 2 μB held in the primitive cell lay 19.3 meV per atom lower, so a state with moments probably lies lower."]}, "run_times": {"this_property": ["Our DFT code, r²SCAN single point with density of states (32 atoms, 4×4×4 k-mesh, 8×8×8 k-mesh for the density of states): 6.6 min on 16 vCPUs (AMD EPYC)."]}}